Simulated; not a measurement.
{"formula": "SrBi4Si3O13", "space_group": "P6_3", "property": "band gap under pressure", "method": {"name": "r²SCAN, from cells of slightly less and more volume with the shape and atoms relaxed, at 0 K", "program": "dft", "known_error": "In our tests of r²SCAN on nine mostly stiff crystals without moments, the gap's dE/d ln V was on average 1.0 eV from the measured one and its dE/dP 7 meV per GPa, though a soft crystal's error per GPa can be many times that."}, "notes": ["The slopes leave out spin–orbit coupling, which can change them.", "The remaining notes are on the crystal's structure and ground state.", "With spin–orbit coupling a gap in r²SCAN is usually too narrow, so it needn't be nearer the real one than the gap without."], "caution": "Some of these results are doubtful; see the notes after them.", "values": {"gap_slope_with_pressure_meV_per_GPa": -2.3, "gap_slope_with_log_volume_eV": 0.18, "least_direct_gap_slope_with_log_volume_eV": -0.37, "hydrostatic_bulk_modulus_GPa": 76.8}, "structure": {"cell": {"a": 9.671, "c": 7.227}, "sites": [["Sr", "2b", "1/3", "2/3", -0.0046], ["Bi", "2b", "1/3", "2/3", 0.4825], ["Bi", "6c", 0.0137, 0.2385, 0.7901], ["Si", "6c", 0.0231, 0.6214, 0.752], ["O", "2a", 0, 0, 0.3497], ["O", "6c", 0.0697, 0.7395, 0.5704], ["O", "6c", 0.0984, 0.7513, 0.9223], ["O", "6c", 0.1179, 0.5228, 0.7431], ["O", "6c", 0.1678, 0.4939, 0.2703]], "relaxed_in": "r²SCAN", "starting_structure": "a guess, made by putting other elements into another crystal's structure, and relaxing or resizing it with learned potentials"}, "ground_state": {"method": "r²SCAN", "program": "dft", "energy_above_hull_meV_per_atom": 7, "band_gap_eV": 4.13, "band_gap_with_spin_orbit_eV": 3.48, "magnetic_order": "none"}, "notes_on_the_results": {"notes": ["With 2% less and more volume (steps of 0.02 in ln V), and the shape and atoms relaxed, the pressure changes by +1.65 and −1.43 GPa, which is a bulk modulus of 76.8 GPa. Each 1% of volume changes a by 0.29% and c by 0.43%.", "The r²SCAN gap changes by −6 meV when squeezed and by +1 meV when stretched, so dE/d ln V is 0.18 eV and dE/dP is −2.3 meV per GPa. The two sides differ, so that slope is rough.", "The least direct gap changes by +5 meV when squeezed and by −9 meV when stretched, so its dE/d ln V is −0.37 eV and its dE/dP is 4.8 meV per GPa. The two sides differ, so that slope is rough.", "A slope of under 1 eV in the volume is within the method's error, so even its sign is unsure.", "The remaining notes are on the crystal's structure and ground state.", "The ground state's band edges weren't searched for again with spin–orbit coupling, so its gap with that may be too wide.", "Without spin–orbit coupling, a wide gap in r²SCAN of an oxide of Bi is typically within about 10% of the measured edge of absorption."]}, "run_times": {"this_property": ["r²SCAN relaxation in a fixed cell, 5 runs (42 atoms, 80 k-points): from 32 s (3 steps) to 76 s (8 steps) on 16 vCPUs (AMD EPYC), summing to 4.5 min.", "r²SCAN single point with band energies, 3 runs (42 atoms, 36 k-points, bands at 26 k-points): 25 to 32 s each on 16 vCPUs (AMD EPYC), summing to 85 s.", "Together these used 95 vCPU-minutes."]}}